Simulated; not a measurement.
{"formula": "Zr2Ru12Si7", "space_group": "P-6", "property": "orbital make-up of the electronic states", "method": {"name": "r²SCAN, with Löwdin's projections of the states", "program": "our DFT code", "known_error": "In our tests on 61 crystals, our DFT code and VASP agreed within 0.05 eV on a centre and 1 point on a share nine times in ten, but another choice of orbitals often changes a share by 10 to 60% of itself, and typically moves a centre by 0.1 eV, or by 0.3 for an early metal's d and 0.7 for a metal's p."}, "notes": ["Our DFT code projects the states on free atoms' orbitals, made orthogonal by Löwdin's method, and our own script averages over energy, so counts and shares are approximate.", "A shell's centre is the mean energy of the middle 80% of its filled states, over all its element's atoms, and its marks are the means around their 10% and 90% points. Its count includes its share of the bonds, so a formally empty shell has one too.", "Energies are from the Fermi level, and states are counted down to −12 eV, or −17 for Zr 4d and Si 3p. A shell may have gaps between its marks, so its centre is a mean and needn't be a level. Weight in a distant band can pull a mark far out, and the centre too.", "Densities of states are of both spins, and are converged to about 5%, except beside narrow peaks and in dips. Those at the Fermi level are averaged over about 0.1 eV, so beside a steep edge they take in its tail.", "The rest of the states lies in shells that aren't named, such as most elements' outer s, or in no orbital, as between the atoms. Most metals' empty p shells aren't projected on, so their neighbours' counts and shares take in part of that weight."], "values": {"filled_shells": {"Zr 4d": {"electrons_per_atom": 2.8, "centre_eV": -2.22, "lower_mark_eV": -6.0, "upper_mark_eV": -0.4}, "Ru 4d": {"electrons_per_atom": 7.4, "centre_eV": -2.63, "lower_mark_eV": -5.4, "upper_mark_eV": -0.5}, "Si 3p": {"electrons_per_atom": 2.7, "centre_eV": -3.99, "lower_mark_eV": -5.9, "upper_mark_eV": -1.3}}, "states_at_the_fermi_level_per_eV_per_atom": 0.77, "mean_states_per_eV_per_atom_in_ranges_from_the_fermi_level": {"−1.5 to 0 eV": 1.1, "−0.3 to 0 eV": 0.91, "0 to 0.3 eV": 0.67, "0 to 1.5 eV": 0.49}, "shares_at_the_fermi_level_percent": {"Ru 4d": 78, "Si 3p": 8, "Zr 4d": 7, "the rest": 7}, "states_at_the_fermi_level_per_eV_per_atom_of_its_element": {"Zr 4d": 0.61, "Ru 4d": 1.05, "Si 3p": 0.18}}, "structure": {"cell": {"a": 9.446, "c": 3.887}, "sites": [["Zr", "1a", 0, 0, 0], ["Zr", "1d", "1/3", "2/3", 0.5], ["Ru", "3j", 0.0967, 0.3943, 0], ["Ru", "3j", 0.3872, 0.2107, 0], ["Ru", "3k", 0.0503, 0.7699, 0.5], ["Ru", "3k", 0.5548, 0.1223, 0.5], ["Si", "1e", "2/3", "1/3", 0], ["Si", "3j", 0.081, 0.6293, 0], ["Si", "3k", 0.2656, 0.0429, 0.5]], "relaxed_in": "r²SCAN", "starting_structure": "a calculated one from the Alexandria database"}, "ground_state": {"method": "r²SCAN", "program": "our DFT code", "energy_above_hull_meV_per_atom": 70, "magnetic_order": "none"}, "notes_on_the_results": {"notes": ["Within 1.5 eV of the Fermi level the density of states, per eV and atom and averaged over about 0.1 eV, is highest (1.43) at −0.95 eV. Within 1.5 eV of the Fermi level it is lowest (0.27) at +0.80 eV."]}, "run_times": {"this_property": ["Our DFT code, r²SCAN single point with density of states (21 atoms, 225 k-points, 1,088-point k-mesh for the density of states): 78 s on 16 vCPUs (AMD EPYC)."]}}